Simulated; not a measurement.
{"formula": "Ca2Ag4ZnAl3", "space_group": "P-4m2", "property": "plasma frequency and Fermi velocity", "method": {"name": "r²SCAN", "program": "The DFT code and BoltzTraP2 26.3.1", "known_error": "In our tests on 28 metals, its plasma frequencies missed the measured ones by 13% in the median and were mostly too high, most of all in the magnets Fe and FeSn, at 1.7 and 2.6 times the measured."}, "notes": ["BoltzTraP2 interpolated the bands from 1632 irreducible k-points. The sums over the Fermi surface are at 300 K, without spin–orbit coupling. The plasma frequency is Drude's, unscreened. All electrons are taken to have one mean free path λ, which isn't calculated. Correlations that make electrons heavier are left out."], "values": {"plasma_frequency_eV": 6.0, "rms_fermi_velocity_1e5_m_per_s": 7.61, "resistivity_times_mean_free_path_1e-16_ohm_m2": 11.0, "lowest_plasma_frequency_eV": 5.45, "highest_plasma_frequency_eV": 6.26, "resistivity_times_mean_free_path_along_best_axis_1e-16_ohm_m2": 9.89, "resistivity_times_mean_free_path_along_worst_axis_1e-16_ohm_m2": 14.3}, "structure": {"cell": {"a": 4.366, "c": 10.831}, "sites": [["Ca", "2g", 0, 0.5, 0.2506], ["Ag", "1a", 0, 0, 0], ["Ag", "1b", 0.5, 0.5, 0], ["Ag", "2g", 0, 0.5, 0.6344], ["Zn", "1c", 0.5, 0.5, 0.5], ["Al", "1d", 0, 0, 0.5], ["Al", "2g", 0, 0.5, 0.8685]], "relaxed_in": "r²SCAN", "starting_structure": "a calculated one from the Alexandria database"}, "ground_state": {"method": "r²SCAN", "program": "dft", "energy_above_hull_meV_per_atom": 73, "magnetic_order": "none"}, "notes_on_the_results": {"notes": ["The plasma frequency is 6.26 eV in the ab plane and 5.45 along c, with a root mean square of 6.00. On their own k-mesh, these sums have 0.49 states per eV and atom at the Fermi level.", "The resistivity times λ is 9.89 × 10⁻¹⁶ Ω m² in the ab plane and 14.3 along c, with a harmonic mean of 11.0."]}, "run_times": {"this_property": ["r²SCAN single point with band energies (10 atoms, 256 k-points, bands at 50 k-points): 16 s on 4 vCPUs (AMD EPYC).", "r²SCAN single point with band energies, 9 runs (10 atoms, 256 k-points): from 15 s (bands at 105 k-points) to 44 s (bands at 320 k-points) on 16 vCPUs, summing to 4.1 min.", "BoltzTraP2, band interpolation and Boltzmann transport, 5 runs (10 atoms): from 8 s (9 bands, 50 irreducible k-points) to 28 s (10 bands, 1,632 irreducible k-points) on 4 vCPUs (Intel Xeon), summing to 70 s.", "Together these used 71 vCPU-minutes."]}}